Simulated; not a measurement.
{"formula": "CuAl", "space_group": "I4_1/amd", "property": "relaxed structure and formation energy", "method": {"name": "r²SCAN", "program": "dft", "known_error": "On alloys and other crystals with few anions or none in our tests, it missed measured formation enthalpies by 0.05 eV per atom and volumes by 1.5% on average. Its competing phases and elements may have used any of our builds. Put on one zero, their energies agreed within 0.13 meV per atom in nine of ten, but about one magnetic run in fifty ended in another state."}, "notes": ["A learned potential took the relaxation's first steps, and DFT finished it. No distortion of lower symmetry was looked for, except any that an order of spins or orbitals brings, so the crystal may be unstable against one.", "The hull is built from a list of measured and predicted phases of these elements, in the same method. Most of those were relaxed by a learned potential and then loosely by DFT, which in a few left the potential's cell as it was.", "In our tests the cohesive energies of 22 transition metals missed by 0.4 eV per atom on average, and a compound carries its elements' errors in proportion.", "The states at the Fermi level are averaged over about 0.1 eV.", "The formation energy is relative to fcc Cu and fcc Al."], "values": {"formation_energy_eV_per_atom": -0.135, "energy_above_hull_meV_per_atom": 103, "cohesive_energy_eV_per_atom": 3.88, "band_gap_eV": 0.0, "states_at_fermi_level_per_eV_per_atom": 0.33, "unenhanced_sommerfeld_coefficient_mJ_per_K2_per_mol_of_atoms": 0.78, "density_g_per_cm3": 5.7, "volume_Å3_per_atom": 13.18, "magnetic_order": "none", "dimensions_of_bonding": 3, "is_polar": false, "nearest_neighbours_Å": {"Cu–Al": 2.61}, "neighbours": {"Cu": "8 Al (4 at 2.61 and 4 at 2.67 Å) and 4 Cu at 2.67 Å [cuboctahedron]", "Al": "8 Cu (4 at 2.61 and 4 at 2.67 Å) and 4 Al at 2.67 Å [cuboctahedron]"}, "lowest_mixture_of_other_formulas": [{"formula": "Cu11Al9", "space_group": "C2/m", "share_of_atoms": 0.769, "formation_energy_eV_per_atom": -0.23, "structure_is_by_analogy": true}, {"formula": "CuAl2", "space_group": "Fm-3m", "share_of_atoms": 0.231, "formation_energy_eV_per_atom": -0.211, "structure_is_from": "the Materials Project"}], "energy_above_that_mixture_meV_per_atom": 91}, "measured": ["Measured on CuAl (C2/m): band gap 0 eV (metallic, no gap).", "Measured on CuAl (body-centered orthorhombic): density 5.13 g/cm³.", "Measured on AlCu (η2, C2/m): formation enthalpy -39.9 kJ/mol.", "Measured on CuAl (C2/m): formation enthalpy -9.5 kcal/mol (298 K).", "Measured on AlCu (C2/m): volume 14.03 Å³/atom (diffraction)."], "structure": {"origin_choice": 2, "cell": {"a": 3.688, "c": 7.749}, "sites": [["Cu", "4a", 0, 0.75, 0.125], ["Al", "4b", 0, 0.25, 0.375]], "relaxed_in": "r²SCAN", "before_relaxation": {"source": "a calculated one from the Alexandria database", "space_group": "I4_1/amd", "origin_choice": 2, "cell": {"a": 3.741, "c": 7.793}, "sites": [["Cu", "4a", 0, 0.75, 0.125], ["Al", "4b", 0, 0.25, 0.375]]}}, "notes_on_the_results": {"notes": ["The crystal lies 103 meV per atom above another structure of this formula, a measured one (COD 9017528) in space group C2/m. That structure has a formation energy of −0.238 eV per atom and 13.7 Å³ per atom, and is listed with 10 atoms in its primitive cell. On its own mesh of k-points, that structure's gap is zero in r²SCAN.", "No lower state came from starting with parallel spins."]}, "run_times": {"relaxation_and_ground_state": ["The learned potential PET-MAD, first guess at the structure, which DFT may not use (4 atoms): 10 s on 4 vCPUs (AMD EPYC).", "r²SCAN single point, 4 runs (4 atoms): from 5 s (600 k-points, light settings) to 7 s (600 k-points, spin-polarised, light settings) on 4 vCPUs (AMD EPYC), summing to 24 s.", "r²SCAN relaxation (4 atoms, 800 k-points, 5 steps): 8 s on 4 vCPUs (AMD EPYC).", "r²SCAN relaxation (4 atoms, 3,888 k-points, 6 steps): 12 s on 16 vCPUs (AMD EPYC).", "r²SCAN single point with band energies (4 atoms, 864 k-points, bands at 336 k-points): 8 s on 4 vCPUs (AMD EPYC).", "Together these used 6.5 vCPU-minutes."]}}